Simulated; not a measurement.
{"formula": "GdPd", "space_group": "Cmcm", "property": "relaxed structure and ground state", "method": {"name": "optB86b-vdW", "program": "VASP 6.6.1", "in_general": "The crystal is relaxed with density functional theory in VASP, a plane-wave PAW code, using optB86b-vdW, a nonlocal van der Waals functional, with spin. DFT starts from a learned potential's guess (PET-MAD or PET-OMat) where that lies near the starting structure, and from the starting structure too where the guess goes far. A few collinear magnetic orders are tried wherever a moment survives, and the relaxation keeps the starting symmetry unless such an order lowers it. All this is at 0 K, for perfectly ordered crystals, without zero-point energy, spin–orbit coupling or a Hubbard U. VASP gives the energies, forces and stresses, and our own optimiser moves the atoms and the cell, with the stress corrected for the finite cutoff."}, "caution": "Some of these results are doubtful; see the notes after them.", "structure": {"cell": {"a": 3.745, "b": 10.635, "c": 4.523}, "sites": [["Gd", "4c", 0, 0.1372, 0.25], ["Pd", "4c", 0, 0.413, 0.25]], "relaxed_in": "optB86b-vdW", "starting_structure": "a measured one from the Crystallography Open Database", "before_relaxation": {"space_group": "Cmcm", "cell": {"a": 3.736, "b": 10.55, "c": 4.548}, "sites": [["Gd", "4c", 0, 0.14, 0.25], ["Pd", "4c", 0, 0.415, 0.25]]}}, "values": {"volume_Å3_per_atom": 22.52, "density_g_per_cm3": 9.72, "formation_energy_eV_per_atom": -0.881, "band_gap_eV": 0.0, "magnetic_order": "antiferromagnetic", "net_spin_moment_μB_per_formula_unit": 0.0, "largest_atomic_spin_moment_μB": 6.97}, "measured": ["Measured at an unlisted temperature: a = 3.736 Å, b = 10.550 Å and c = 4.548 Å (Comptes Rendus Hebdomadaires des Seances de l'Academie des Sciences, Serie B 266, 1483, 1968; COD 1522695). The relaxed volume is 0.5% larger. In the measured cell, the relaxed fractional coordinates put every atom within 0.03 Å of its measured place."], "notes_on_the_results": {"notes": ["Relaxed GdPd: space group Cmcm, 4 atoms in the primitive cell, 22.52 Å³ per atom, 9.72 g/cm³", "Neighbours: Gd has 7 Pd (1 at 2.93, 4 at 2.98 and 2 at 3.03 Å) and 8 Gd (2 at 3.69, 2 at 3.75 and 4 at 3.79 Å). Pd has 2 Pd at 2.92 Å and 7 Gd (1 at 2.93, 4 at 2.98 and 2 at 3.03 Å).", "Formation energy: −0.881 eV per atom, from hcp Gd (space group P6_3/mmc, antiferromagnetic in optB86b-vdW, unlike the real metal) and fcc Pd (space group Fm-3m, ferromagnetic in optB86b-vdW, unlike the real metal).", "Magnetism: undecided, since the lowest states are too close to rank with confidence. One has a net moment of 7.2 μB per formula unit, and the results here are for another, which is antiferromagnetic, with no net moment. Spins are opposed in all of the Gd–Gd pairs at 3.69 Å and in all at 3.75 Å. The spins form (110) layers 1.0 to 2.6 Å apart, two up and two down. The moments within atomic spheres, whose radii are about 0.4 of each atom's shortest bond and so grow with it, are Gd ±6.97 μB.", "This is the lowest state found from nine collinear starts. On the structure relaxed from parallel spins, rougher runs with fewer k-points give the states these energies in meV per Gd, by the share of Gd–Gd pairs that are opposed: this order (all at 3.70 Å, all at 3.74 Å, half at 3.79 Å and half at 5.64 Å), −3.9; all at 3.70 Å, none at 3.74 Å, all at 3.79 Å and none at 5.64 Å, −2.6; half at 3.70 Å, all at 3.74 Å, half at 3.79 Å and half at 5.64 Å, −2.0; none at 3.70 Å, none at 3.74 Å, all at 3.79 Å and all at 5.64 Å, −0.4; parallel, 0. With each relaxed and with the full k-points, this state lies 4.6 meV per Gd below parallel spins. The list leaves out further states, from −0.3 up.", "This order strains the crystal by up to 0.2%, which is averaged out in the structure above.", "Band gap (optB86b-vdW): none, so it is a metal. The density of states at the Fermi level, averaged over about 0.1 eV, is 0.76 per eV per atom."]}, "run_times": {"this_calculation": ["VASP, optB86b-vdW single point, 14 runs (spin-polarised): from 45 s (4 atoms, 240 k-points, light settings) to 17 min (8 atoms, 640 k-points) on 16 vCPUs, summing to 45 min.", "The learned potential PET-OMat, finite-difference Hessian to precondition DFT's relaxation, 4 runs: from 9 s (4 atoms) to 12 s (8 atoms) on 4 vCPUs (Intel Xeon), summing to 43 s.", "VASP, optB86b-vdW relaxation, 4 runs (spin-polarised): from 4.4 min (4 atoms, 216 k-points, 4 steps) to 52 min (8 atoms, 640 k-points, 3 steps) on 16 vCPUs, summing to 85 min.", "VASP, optB86b-vdW single point with band energies (8 atoms, 640 k-points, bands at 198 k-points, spin-polarised): 19 min on 16 vCPUs (AMD EPYC).", "Together these used 40 vCPU-hours."]}}